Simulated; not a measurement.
{"formula": "Ni12CuSn3", "space_group": "P4/mmm", "property": "magnetocrystalline anisotropy and orbital moments", "method": {"name": "r²SCAN with spin–orbit coupling, in the projected form, by second variation, summed by tetrahedra, without the spins' canting", "program": "dft", "known_error": "On 20 ferromagnetic metals in our tests, given their measured structures and orders, it had the measured easy direction for 16 and the anisotropy constant within a factor of two for 10, but another order can reverse its sign. r²SCAN has no unique form for spins that can tilt. On 60 random magnets with small cells, in the DFT code but with smearing, older PAW data and coarser k-meshes, the spin–orbit part in its multicollinear form, which we trust less, differed from the projected form's by a median of 21%, and had the other sign for 6."}, "notes": ["These values belong to the calculated collinear order, which may well not be the real one, and another order would have others.", "The anisotropy is for 0 K, and includes the dipolar energy. We haven't tested the orbital moments against measurements.", "An element's sites are numbered as they come in the structure.", "The remaining notes are on the crystal's structure and ground state.", "r²SCAN can give a metal moments that are too large, or that the real one lacks, and can choose the wrong order."], "caution": "Some of these results are doubtful; see the notes after them.", "structure": {"cell": {"a": 3.663, "c": 14.438}, "sites": [["Ni", "1a", 0, 0, 0], ["Ni", "1b", 0, 0, 0.5], ["Ni", "2g", 0, 0, 0.2445], ["Ni", "4i", 0, 0.5, 0.1134], ["Ni", "4i", 0, 0.5, 0.371], ["Cu", "1c", 0.5, 0.5, 0], ["Sn", "1d", 0.5, 0.5, 0.5], ["Sn", "2h", 0.5, 0.5, 0.2409]], "relaxed_in": "r²SCAN", "starting_structure": "a calculated one from the Alexandria database"}, "values": {"anisotropy_constant_MJ_per_m3": 0.054, "anisotropy_energy_meV_per_magnetic_atom": 0.013, "easy_axis": "c", "direction_is_clear_of_the_k_point_error": false, "spin_magnetisation_T": 0.18, "orbital_moments_μB": {"spins along c": {"Ni1": 0.057, "Ni2": 0.001, "Ni3": 0.01, "Ni4": 0.029, "Ni5": 0.011, "Cu": 0.004, "Sn2": 0.002}, "spins along a": {"Ni1": 0.051, "Ni2": 0.005, "Ni3": 0.014, "Ni4": 0.03, "Ni5": 0.006, "Cu": 0.004, "Sn2": 0.001}}}, "ground_state": {"method": "r²SCAN", "program": "dft", "energy_above_hull_meV_per_atom": 36, "magnetic_order": "ferromagnetic", "kind_of_order_is_decided_in_this_method": false}, "notes_on_the_results": {"notes": ["Spin–orbit coupling is added to the collinear state by second variation. In r²SCAN the spin moments within atomic spheres are Ni1 0.74, Ni2 0.07, Ni3 0.18, Ni4 0.44, Ni5 0.11, Cu 0.04 μB.", "The easy axis comes out as c. Spins at right angles to it, along a, cost 0.0131 meV per magnetic atom more, so K = 0.054 MJ/m³, to within about 0.034 from the k-points and how they are summed. K is too near its error, so which direction is easier isn't settled.", "In meV per magnetic atom, the energy along a less that along c is made of +0.0065 from spin–orbit coupling in second variation with smearing, +0.0084 from removing the smearing and −0.0017 from the dipolar fields between the atoms (without a sample's shape). Half the change in each element's spin–orbit energy is Ni −0.0034, Cu +0.0073, Sn +0.0022. That splits what two elements cause together equally between them, and would add up to the first part if second order were exact. The shares leave out what removing the smearing adds, so they are at best a rough guide to which element causes the anisotropy.", "Orbital moments are means over a site's atoms, projected on orthogonalised (Löwdin) atomic orbitals, in second variation, and positive where parallel to the atom's spin.", "The anisotropy field 2|K|/M would be 0.76 T and the hardness 1.46, but no field, magnetic hardness or energy product is given as a value, since K's sign isn't settled.", "The dipolar part is summed over the spin density of the run without spin–orbit coupling. It leaves out each atom's field on itself, taking an atom to be all the points that lie nearest to it.", "In its projected form, r²SCAN sees the spin density only along the direction that is being tested, so a tilt of the spins away from that direction has no exchange field. Symmetry lets the spins cant when they lie along some of these directions. The projected form leaves out the energy of that canting, which can exceed the whole anisotropy, and reverse its sign.", "The finest k-mesh has 1,600 points. The directions' energies are summed on it by tetrahedra, which have no smearing but converge more slowly with the k-mesh. The density, the spin and orbital moments and the elements' shares have a Gaussian smearing of 0.1 eV. The PAW data and the cutoff, of 528 eV, are the defaults of the DFT code.", "The remaining notes are on the crystal's structure and ground state.", "The magnetic order is undecided, since the lowest states are too close to rank with confidence."]}, "run_times": {"this_property": ["r²SCAN single point (16 atoms, 200 k-points, spin-polarised): 26 s on 8 vCPUs (Intel Xeon).", "NumPy and SciPy, dipolar sum over the spin density: 7 s on 8 vCPUs (Intel Xeon).", "r²SCAN single point with force-theorem magnetic anisotropy, continued from the converged state (16 atoms, 200 k-points, 1,600-point k-mesh for the non-self-consistent bands, spin-polarised): 3.7 min on 8 vCPUs (Intel Xeon).", "Together these used 34 vCPU-minutes."]}}